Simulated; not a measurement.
{"material": "amorphous Sc₀.₆Al₀.₄O₁.₅ on AlGaAs₂", "family": "amorphous insulators on silicon, germanium and other cubic channels", "design": {"channel": "AlGaAs2", "host": "Sc", "guest": "Al", "share": 0.4, "nitrogen": 0}, "what": "one periodic stack of amorphous Sc₀.₆Al₀.₄O₁.₅ and AlGaAs₂(001), with two interfaces", "formula": "Al47Ga24Sc35As40O99", "method": "A stack is periodic, with two abrupt interfaces on AlGaAs₂(001), and has no native oxide, interlayer, hydrogen or fixed charge. Both of the channel's faces end in Al and Ga. The insulator has just enough extra anions to take the electrons of the faces' cut bonds. The channel is an unstrained, ordered cell of eight atoms, and not a random alloy. The insulator was melted and quenched between the faces by the learned potential PET-MAD, with every mass set to 25 u, under restraints that keep the channel whole, its back bonds free of anions, the anions apart and the film unpolarised. Then r²SCAN relaxed it for up to about eight steps at one k-point, with the channel's inner planes held, and lined up the two sides by the potentials at their atoms. The insulator's edges are medians over 6 cells of the glass alone, which PET-MAD quenched and r²SCAN relaxed. They are from PBE0 with 1/ε∞ of exact exchange, in one snapshot of PET-MAD's zero-point and 300 K vibrations. The channel's edges are HSE06's at r²SCAN's lattice, with the valence edge raised as spin–orbit coupling raises r²SCAN's. The code is our DFT code, but for the channel's lattice and spin–orbit shift and the glass's ε∞, which are VASP's.", "check_against_measurements": {"summary": "This method failed its check, against internal photoemission from one group on 12 channels and photoemission from seven groups on silicon. Between channels, a change in the insulator's conduction edge over the channel's valence edge was 0.68 eV off (root mean square), where 0.5 was allowed and predicting no change gives 0.70. A change of insulator was 0.69 eV off for electrons, against 0.64, and 0.87 for holes, against 0.92. Without silica, both were about twice as far off as predicting no change. Against internal photoemission, the conduction edges of insulators other than silica lay 0.5 eV too low on silicon, on average, and 0.5 eV too high on germanium. Barriers for holes were 0.7 eV too high on average, and Al₂O₃'s and HfO₂'s on silicon 0.9 to 2.3 eV too high. Nine of the alloy channels weren't compared, SiGe among them. The channel's gap, which the barrier for electrons subtracts, is unchecked, as are the density, the permittivity and the bonds.", "properties": {}}, "caveats": ["The potential feels no long-range field, and it sets where the ions near the interface end up, and so the interface's dipole. Melting eight pairs again in r²SCAN moved their mean barriers by up to 0.7 eV, and the standard errors leave that out.", "A stack has a gap if r²SCAN gives it over 0.3 eV at its one k-point. The others are averaged in, and the mean is unsound if they are the majority.", "By our own rule, a cell is partly crystallised if its cations' strongest Bragg peak is over half a perfect crystal's. Glassy ones have 0.15 to 0.4 of it, and some lie between.", "The hybrid's gaps of these glasses can miss those of real films by about 2 eV either way. Silica's is 9.9 eV against a measured 8.9 (Afanas'ev and Stesmans, 2000)."], "this_stack": {"electron_barrier_ev": 1.069, "hole_barrier_ev": 3.648, "r2scan_gap_at_one_k_point_ev": 1.808}, "mean_of_all_stacks": {"electron_barrier_ev": 1.569, "hole_barrier_ev": 3.147, "percent_with_a_gap": 100.0}, "partly_crystallised": false, "strongest_bragg_peak_of_the_cations": 0.36, "mean_atom_of_the_channel_faces": {"bonds_to_insulator_anions": 2.062, "bonds_to_insulator_cations": 0.438, "bonds_along_the_face": 0.0, "share_with_under_four_bonds": 0.0}, "largest_force_left_ev_angstrom": 0.114, "quench_ps": 14.1, "structure_from_learned_potential": {"lattice_angstrom": [[11.347, 0.0, 0.0], [0.0, 11.347, 0.0], [0.0, 0.0, 31.65]], "sites_fractional": [["Al", 0.9799, 0.992, 0.4602], ["Ga", 0.2511, 0.2808, 0.438], ["Al", 0.9836, 0.4875, 0.46], ["Ga", 0.2681, 0.7702, 0.4444], ["Al", 0.4792, 0.0075, 0.459], ["Ga", 0.7078, 0.2381, 0.4419], ["Al", 0.4792, 0.4785, 0.4488], ["Ga", 0.7742, 0.7879, 0.4571], ["As", 0.1072, 0.3916, 0.4013], ["As", 0.3698, 0.1272, 0.4054], ["As", 0.1143, 0.882, 0.4082], ["As", 0.3796, 0.626, 0.4036], ["As", 0.612, 0.381, 0.3992], ["As", 0.8734, 0.1261, 0.4083], ["As", 0.6228, 0.8821, 0.4094], ["As", 0.8763, 0.6305, 0.4118], ["Al", 0.9959, 0.2485, 0.3599], ["Ga", 0.2454, 0.0006, 0.3605], ["Al", 0.9973, 0.7485, 0.3618], ["Ga", 0.2493, 0.5033, 0.3588], ["Al", 0.494, 0.2455, 0.3573], ["Ga", 0.7491, 0.997, 0.362], ["Al", 0.5088, 0.7547, 0.3612], ["Ga", 0.7547, 0.5099, 0.3611], ["As", 0.1246, 0.125, 0.3137], ["As", 0.3754, 0.375, 0.3137], ["As", 0.1246, 0.625, 0.3137], ["As", 0.3754, 0.875, 0.3137], ["As", 0.6246, 0.125, 0.3137], ["As", 0.8754, 0.375, 0.3137], ["As", 0.6246, 0.625, 0.3137], ["As", 0.8754, 0.875, 0.3137], ["Al", 0.0, 0.0, 0.2689], ["Ga", 0.25, 0.25, 0.2689], ["Al", 0.0, 0.5, 0.2689], ["Ga", 0.25, 0.75, 0.2689], ["Al", 0.5, 0.0, 0.2689], ["Ga", 0.75, 0.25, 0.2689], ["Al", 0.5, 0.5, 0.2689], ["Ga", 0.75, 0.75, 0.2689], ["As", 0.1246, 0.375, 0.2241], ["As", 0.3754, 0.125, 0.2241], ["As", 0.1246, 0.875, 0.2241], ["As", 0.3754, 0.625, 0.2241], ["As", 0.6246, 0.375, 0.2241], ["As", 0.8754, 0.125, 0.2241], ["As", 0.6246, 0.875, 0.2241], ["As", 0.8754, 0.625, 0.2241], ["Al", 0.0, 0.25, 0.1793], ["Ga", 0.25, 0.0, 0.1793], ["Al", 0.0, 0.75, 0.1793], ["Ga", 0.25, 0.5, 0.1793], ["Al", 0.5, 0.25, 0.1793], ["Ga", 0.75, 0.0, 0.1793], ["Al", 0.5, 0.75, 0.1793], ["Ga", 0.75, 0.5, 0.1793], ["As", 0.1246, 0.125, 0.1344], ["As", 0.3754, 0.375, 0.1344], ["As", 0.1246, 0.625, 0.1344], ["As", 0.3754, 0.875, 0.1344], ["As", 0.6246, 0.125, 0.1344], ["As", 0.8754, 0.375, 0.1344], ["As", 0.6246, 0.625, 0.1344], ["As", 0.8754, 0.875, 0.1344], ["Al", 0.9968, 0.0043, 0.0871], ["Ga", 0.2565, 0.2472, 0.089], ["Al", 0.0092, 0.4892, 0.0893], ["Ga", 0.2524, 0.7522, 0.091], ["Al", 0.5018, 0.9989, 0.0899], ["Ga", 0.7547, 0.2517, 0.084], ["Al", 0.5067, 0.4958, 0.0871], ["Ga", 0.7538, 0.7484, 0.0904], ["As", 0.1496, 0.3783, 0.0415], ["As", 0.3917, 0.1307, 0.0438], ["As", 0.136, 0.8825, 0.0456], ["As", 0.3918, 0.644, 0.0474], ["As", 0.6291, 0.3761, 0.0366], ["As", 0.8883, 0.1319, 0.0358], ["As", 0.6349, 0.8819, 0.046], ["As", 0.885, 0.6214, 0.0486], ["Al", 0.0516, 0.2421, 0.9924], ["Ga", 0.2539, 0.0223, 0.0018], ["Al", 0.0407, 0.7246, 0.0086], ["Ga", 0.2743, 0.5337, 0.9995], ["Al", 0.5261, 0.223, 0.9892], ["Ga", 0.7306, 0.0164, 0.9964], ["Al", 0.5296, 0.7531, 0.9993], ["Ga", 0.7438, 0.5342, 0.9985], ["O", 0.5041, 0.7547, 0.539], ["Al", 0.4217, 0.772, 0.6186], ["O", 0.2162, 0.146, 0.5647], ["O", 0.6665, 0.8275, 0.8204], ["Sc", 0.113, 0.7603, 0.8706], ["O", 0.8966, 0.812, 0.8858], ["O", 0.4396, 0.7167, 0.7947], ["O", 0.0692, 0.8513, 0.8133], ["O", 0.4025, 0.3336, 0.5507], ["Sc", 0.3712, 0.854, 0.524], ["O", 0.5589, 0.9067, 0.7466], ["O", 0.4502, 0.6062, 0.8708], ["O", 0.3403, 0.2369, 0.743], ["O", 0.14, 0.1243, 0.9747], ["Al", 0.165, 0.8225, 0.6066], ["O", 0.5776, 0.2598, 0.8642], ["O", 0.2393, 0.1745, 0.8218], ["Sc", 0.6285, 0.8757, 0.8919], ["O", 0.4341, 0.0269, 0.5159], ["O", 0.3866, 0.8771, 0.4604], ["O", 0.9181, 0.6994, 0.6638], ["O", 0.5597, 0.2573, 0.7009], ["Sc", 0.6136, 0.3773, 0.5524], ["Al", 0.7902, 0.0917, 0.6663], ["O", 0.6196, 0.6343, 0.9835], ["O", 0.3574, 0.5364, 0.9484], ["O", 0.8229, 0.1355, 0.5175], ["O", 0.3448, 0.3764, 0.8741], ["O", 0.1584, 0.7403, 0.6547], ["Sc", 0.715, 0.3804, 0.8708], ["Al", 0.5923, 0.6373, 0.5209], ["O", 0.4574, 0.8955, 0.8722], ["Sc", 0.8074, 0.5242, 0.7871], ["O", 0.566, 0.8233, 0.6179], ["O", 0.3786, 0.1008, 0.6171], ["O", 0.6863, 0.9863, 0.5489], ["Sc", 0.2994, 0.612, 0.7822], ["Sc", 0.5624, 0.9087, 0.6764], ["Sc", 0.3989, 0.1524, 0.5588], ["O", 0.0992, 0.3678, 0.8616], ["O", 0.8295, 0.5334, 0.9457], ["O", 0.9932, 0.4254, 0.6466], ["O", 0.2032, 0.5151, 0.6436], ["O", 0.3107, 0.8301, 0.5869], ["O", 0.6885, 0.0351, 0.8693], ["Sc", 0.2973, 0.9405, 0.711], ["O", 0.6597, 0.4983, 0.8218], ["Al", 0.6795, 0.0838, 0.5936], ["O", 0.3312, 0.5146, 0.7269], ["Sc", 0.3944, 0.1891, 0.6739], ["Al", 0.1246, 0.0339, 0.9263], ["O", 0.1168, 0.9483, 0.7261], ["O", 0.3562, 0.3962, 0.4644], ["O", 0.5357, 0.4045, 0.615], ["Al", 0.1062, 0.1829, 0.5284], ["Al", 0.265, 0.3763, 0.742], ["O", 0.4425, 0.2664, 0.9478], ["Sc", 0.2869, 0.643, 0.6837], ["O", 0.244, 0.7374, 0.5031], ["O", 0.273, 0.9634, 0.9468], ["Sc", 0.8832, 0.8435, 0.8238], ["O", 0.135, 0.359, 0.7117], ["O", 0.3911, 0.8105, 0.6742], ["Sc", 0.845, 0.629, 0.8862], ["Al", 0.2374, 0.3248, 0.8391], ["O", 0.8301, 0.8515, 0.5955], ["Al", 0.5692, 0.5565, 0.6192], ["Al", 0.144, 0.3599, 0.6554], ["O", 0.2606, 0.7393, 0.9037], ["Sc", 0.3488, 0.4433, 0.6038], ["Sc", 0.9164, 0.2812, 0.6103], ["O", 0.8311, 0.111, 0.6037], ["O", 0.6316, 0.1232, 0.9756], ["O", 0.7361, 0.6614, 0.7547], ["Sc", 0.052, 0.608, 0.6313], ["Sc", 0.5863, 0.1187, 0.741], ["O", 0.1184, 0.9671, 0.6147], ["O", 0.9579, 0.7529, 0.9647], ["O", 0.8801, 0.8913, 0.7621], ["O", 0.1263, 0.6062, 0.988], ["O", 0.594, 0.4375, 0.9123], ["Al", 0.6652, 0.13, 0.5153], ["O", 0.7377, 0.0565, 0.7198], ["Sc", 0.9535, 0.3541, 0.7197], ["Sc", 0.2953, 0.5641, 0.8896], ["O", 0.7127, 0.7272, 0.5077], ["O", 0.6488, 0.0437, 0.6449], ["Sc", 0.0365, 0.5104, 0.8298], ["Sc", 0.0632, 0.8101, 0.7521], ["O", 0.9914, 0.2635, 0.552], ["Al", 0.3437, 0.129, 0.7838], ["Al", 0.894, 0.8659, 0.9385], ["Al", 0.6154, 0.1363, 0.8351], ["O", 0.0665, 0.564, 0.4953], ["O", 0.6059, 0.1059, 0.4654], ["O", 0.925, 0.0353, 0.8298], ["O", 0.4798, 0.7962, 0.9482], ["Al", 0.3588, 0.8558, 0.9165], ["O", 0.2142, 0.7178, 0.7407], ["O", 0.2942, 0.3158, 0.6426], ["O", 0.9676, 0.175, 0.7331], ["O", 0.1856, 0.6229, 0.8338], ["O", 0.6363, 0.5822, 0.5711], ["O", 0.6671, 0.6902, 0.89], ["O", 0.8983, 0.3753, 0.4788], ["Al", 0.8527, 0.2952, 0.5222], ["O", 0.7935, 0.45, 0.7202], ["O", 0.3158, 0.9755, 0.7755], ["O", 0.9082, 0.6641, 0.8195], ["O", 0.1533, 0.9376, 0.8812], ["O", 0.687, 0.2908, 0.4998], ["O", 0.4222, 0.6143, 0.6258], ["O", 0.2524, 0.5059, 0.5488], ["O", 0.081, 0.2089, 0.6389], ["O", 0.865, 0.4709, 0.8551], ["Al", 0.2084, 0.0986, 0.6181], ["Al", 0.4765, 0.3307, 0.9007], ["O", 0.8773, 0.8984, 0.4861], ["Al", 0.1606, 0.6284, 0.53], ["O", 0.4531, 0.0414, 0.702], ["O", 0.7112, 0.1638, 0.7919], ["O", 0.042, 0.0524, 0.5072], ["Sc", 0.0548, 0.0729, 0.6864], ["O", 0.2352, 0.0813, 0.6771], ["O", 0.9688, 0.4467, 0.7748], ["O", 0.9058, 0.9804, 0.6694], ["Sc", 0.8877, 0.9964, 0.5469], ["Sc", 0.4667, 0.8923, 0.8021], ["Sc", 0.0036, 0.5235, 0.9511], ["O", 0.0223, 0.3384, 0.9481], ["O", 0.4921, 0.0976, 0.8018], ["O", 0.1961, 0.2747, 0.4963], ["O", 0.9694, 0.9984, 0.9347], ["O", 0.8541, 0.2504, 0.888], ["O", 0.0986, 0.6992, 0.5771], ["O", 0.6524, 0.5487, 0.6642], ["Sc", 0.5797, 0.6531, 0.8307], ["Sc", 0.6744, 0.3667, 0.6776], ["O", 0.7848, 0.3529, 0.5712], ["O", 0.0321, 0.5991, 0.896], ["O", 0.5925, 0.184, 0.5643], ["Al", 0.0074, 0.284, 0.8951], ["Al", 0.2939, 0.3878, 0.5154], ["Sc", 0.7134, 0.8343, 0.7519], ["Sc", 0.1114, 0.0347, 0.834], ["Sc", 0.537, 0.5976, 0.927], ["Al", 0.8526, 0.8415, 0.6507], ["O", 0.8114, 0.2524, 0.6677], ["O", 0.7248, 0.8111, 0.6857], ["O", 0.7499, 0.9204, 0.9452], ["O", 0.2401, 0.4214, 0.7948], ["Sc", 0.777, 0.6239, 0.695], ["O", 0.0744, 0.1451, 0.888], ["Sc", 0.8571, 0.0775, 0.8881], ["Sc", 0.6755, 0.8153, 0.5663], ["Sc", 0.8551, 0.0822, 0.7681], ["O", 0.5475, 0.5099, 0.497]]}, "structure_after_r2scan": {"lattice_angstrom": [[11.347, 0.0, 0.0], [0.0, 11.347, 0.0], [0.0, 0.0, 31.65]], "sites_fractional": [["Al", 0.9735, 0.9861, 0.4587], ["Ga", 0.2448, 0.2744, 0.4369], ["Al", 0.9786, 0.4806, 0.4591], ["Ga", 0.2631, 0.7655, 0.4434], ["Al", 0.4735, 0.0017, 0.4579], ["Ga", 0.7026, 0.2328, 0.4409], ["Al", 0.4726, 0.4723, 0.4475], ["Ga", 0.7682, 0.7803, 0.4563], ["As", 0.1037, 0.3884, 0.4009], ["As", 0.3653, 0.1241, 0.405], ["As", 0.1108, 0.8789, 0.4078], ["As", 0.3759, 0.6232, 0.4032], ["As", 0.6097, 0.3781, 0.3988], ["As", 0.8689, 0.1239, 0.4082], ["As", 0.62, 0.8777, 0.4092], ["As", 0.8723, 0.6265, 0.4117], ["Al", 0.9931, 0.2458, 0.3594], ["Ga", 0.2425, 0.9974, 0.3599], ["Al", 0.9944, 0.7452, 0.3615], ["Ga", 0.2469, 0.5003, 0.3584], ["Al", 0.4916, 0.2433, 0.3572], ["Ga", 0.7465, 0.9947, 0.3615], ["Al", 0.5058, 0.7518, 0.3607], ["Ga", 0.7527, 0.5071, 0.3606], ["As", 0.1246, 0.125, 0.3137], ["As", 0.3754, 0.375, 0.3137], ["As", 0.1246, 0.625, 0.3137], ["As", 0.3754, 0.875, 0.3137], ["As", 0.6246, 0.125, 0.3137], ["As", 0.8754, 0.375, 0.3137], ["As", 0.6246, 0.625, 0.3137], ["As", 0.8754, 0.875, 0.3137], ["Al", 0.0, 0.0, 0.2689], ["Ga", 0.25, 0.25, 0.2689], ["Al", 0.0, 0.5, 0.2689], ["Ga", 0.25, 0.75, 0.2689], ["Al", 0.5, 0.0, 0.2689], ["Ga", 0.75, 0.25, 0.2689], ["Al", 0.5, 0.5, 0.2689], ["Ga", 0.75, 0.75, 0.2689], ["As", 0.1246, 0.375, 0.2241], ["As", 0.3754, 0.125, 0.2241], ["As", 0.1246, 0.875, 0.2241], ["As", 0.3754, 0.625, 0.2241], ["As", 0.6246, 0.375, 0.2241], ["As", 0.8754, 0.125, 0.2241], ["As", 0.6246, 0.875, 0.2241], ["As", 0.8754, 0.625, 0.2241], ["Al", 0.0, 0.25, 0.1793], ["Ga", 0.25, 0.0, 0.1793], ["Al", 0.0, 0.75, 0.1793], ["Ga", 0.25, 0.5, 0.1793], ["Al", 0.5, 0.25, 0.1793], ["Ga", 0.75, 0.0, 0.1793], ["Al", 0.5, 0.75, 0.1793], ["Ga", 0.75, 0.5, 0.1793], ["As", 0.1246, 0.125, 0.1344], ["As", 0.3754, 0.375, 0.1344], ["As", 0.1246, 0.625, 0.1344], ["As", 0.3754, 0.875, 0.1344], ["As", 0.6246, 0.125, 0.1344], ["As", 0.8754, 0.375, 0.1344], ["As", 0.6246, 0.625, 0.1344], ["As", 0.8754, 0.875, 0.1344], ["Al", 0.9981, 0.0022, 0.0871], ["Ga", 0.2572, 0.2454, 0.0888], ["Al", 0.0093, 0.4883, 0.0891], ["Ga", 0.2528, 0.7511, 0.091], ["Al", 0.5017, 0.9976, 0.0896], ["Ga", 0.7541, 0.2501, 0.0847], ["Al", 0.5061, 0.4954, 0.087], ["Ga", 0.7541, 0.7475, 0.0907], ["As", 0.1467, 0.3733, 0.0404], ["As", 0.3899, 0.1271, 0.0425], ["As", 0.1344, 0.878, 0.0447], ["As", 0.3896, 0.6411, 0.0462], ["As", 0.626, 0.3713, 0.0366], ["As", 0.8858, 0.1281, 0.036], ["As", 0.6324, 0.8765, 0.0454], ["As", 0.884, 0.6195, 0.048], ["Al", 0.0465, 0.2338, 0.9923], ["Ga", 0.2519, 0.0162, 0.0008], ["Al", 0.0402, 0.7194, 0.0073], ["Ga", 0.272, 0.5259, 0.9993], ["Al", 0.5258, 0.2161, 0.9883], ["Ga", 0.729, 0.0111, 0.9967], ["Al", 0.5277, 0.7471, 0.9981], ["Ga", 0.7406, 0.5288, 0.9991], ["O", 0.4976, 0.7443, 0.5383], ["Al", 0.4146, 0.7591, 0.618], ["O", 0.2086, 0.1326, 0.5643], ["O", 0.6726, 0.8072, 0.8169], ["Sc", 0.1069, 0.7477, 0.8709], ["O", 0.8875, 0.798, 0.8855], ["O", 0.4333, 0.7023, 0.7931], ["O", 0.0647, 0.8418, 0.8134], ["O", 0.3933, 0.3233, 0.5491], ["Sc", 0.3654, 0.8461, 0.5233], ["O", 0.5539, 0.8931, 0.7456], ["O", 0.4455, 0.5936, 0.87], ["O", 0.3357, 0.2227, 0.7426], ["O", 0.1345, 0.1156, 0.9741], ["Al", 0.16, 0.8115, 0.6069], ["O", 0.5702, 0.2458, 0.8622], ["O", 0.2308, 0.16, 0.8212], ["Sc", 0.618, 0.8617, 0.8952], ["O", 0.4301, 0.0194, 0.5152], ["O", 0.3813, 0.8719, 0.4598], ["O", 0.9117, 0.6857, 0.6593], ["O", 0.5562, 0.2428, 0.7004], ["Sc", 0.6071, 0.3694, 0.551], ["Al", 0.7833, 0.0781, 0.665], ["O", 0.6168, 0.6278, 0.9819], ["O", 0.3568, 0.5274, 0.9477], ["O", 0.8146, 0.1295, 0.5161], ["O", 0.3383, 0.3639, 0.8733], ["O", 0.1536, 0.7236, 0.6535], ["Sc", 0.7082, 0.3667, 0.8682], ["Al", 0.5855, 0.6268, 0.5202], ["O", 0.4514, 0.8798, 0.8702], ["Sc", 0.8031, 0.5132, 0.7857], ["O", 0.558, 0.8131, 0.6165], ["O", 0.3733, 0.0892, 0.6165], ["O", 0.6783, 0.979, 0.547], ["Sc", 0.2923, 0.5947, 0.7821], ["Sc", 0.5572, 0.8965, 0.6748], ["Sc", 0.3921, 0.1434, 0.5581], ["O", 0.0914, 0.3548, 0.8613], ["O", 0.8249, 0.5259, 0.9456], ["O", 0.9888, 0.4132, 0.6441], ["O", 0.1983, 0.5004, 0.6433], ["O", 0.3045, 0.8189, 0.5864], ["O", 0.6781, 0.0183, 0.8688], ["Sc", 0.2917, 0.9311, 0.7086], ["O", 0.6537, 0.486, 0.819], ["Al", 0.6727, 0.0755, 0.5922], ["O", 0.3267, 0.4977, 0.7263], ["Sc", 0.391, 0.1787, 0.6733], ["Al", 0.1167, 0.0236, 0.9266], ["O", 0.1117, 0.9263, 0.7221], ["O", 0.3487, 0.3905, 0.4628], ["O", 0.524, 0.3913, 0.6134], ["Al", 0.1007, 0.1731, 0.5276], ["Al", 0.2594, 0.3611, 0.7418], ["O", 0.4403, 0.2545, 0.9465], ["Sc", 0.2788, 0.6274, 0.6839], ["O", 0.2381, 0.7314, 0.502], ["O", 0.2684, 0.9544, 0.9454], ["Sc", 0.8709, 0.8264, 0.8233], ["O", 0.1294, 0.3455, 0.711], ["O", 0.3839, 0.798, 0.6735], ["Sc", 0.8376, 0.6165, 0.8883], ["Al", 0.2291, 0.3104, 0.839], ["O", 0.8225, 0.8426, 0.5928], ["Al", 0.5614, 0.5413, 0.6184], ["Al", 0.1367, 0.3464, 0.6546], ["O", 0.2562, 0.7283, 0.903], ["Sc", 0.3411, 0.4309, 0.6027], ["Sc", 0.91, 0.2694, 0.6091], ["O", 0.8245, 0.1005, 0.6022], ["O", 0.635, 0.1199, 0.9741], ["O", 0.7371, 0.6472, 0.7511], ["Sc", 0.0478, 0.5939, 0.6289], ["Sc", 0.5801, 0.1037, 0.7407], ["O", 0.1181, 0.9562, 0.6186], ["O", 0.9586, 0.7432, 0.9625], ["O", 0.8761, 0.8769, 0.7611], ["O", 0.1266, 0.6015, 0.9864], ["O", 0.5889, 0.425, 0.9094], ["Al", 0.6572, 0.124, 0.5139], ["O", 0.731, 0.0414, 0.7185], ["Sc", 0.9505, 0.336, 0.7212], ["Sc", 0.291, 0.5521, 0.8895], ["O", 0.7052, 0.7186, 0.5068], ["O", 0.6427, 0.0317, 0.6432], ["Sc", 0.0286, 0.4991, 0.8303], ["Sc", 0.0563, 0.7959, 0.7534], ["O", 0.9858, 0.2545, 0.5509], ["Al", 0.3358, 0.1147, 0.7835], ["Al", 0.8878, 0.855, 0.9381], ["Al", 0.6066, 0.1195, 0.8346], ["O", 0.0609, 0.5565, 0.4946], ["O", 0.5998, 0.1001, 0.4639], ["O", 0.9142, 0.0203, 0.8298], ["O", 0.4797, 0.7915, 0.9463], ["Al", 0.3533, 0.8457, 0.9156], ["O", 0.1996, 0.6927, 0.7408], ["O", 0.2851, 0.2997, 0.6405], ["O", 0.9614, 0.1563, 0.7323], ["O", 0.18, 0.6089, 0.8339], ["O", 0.6276, 0.5666, 0.5699], ["O", 0.6602, 0.6784, 0.8889], ["O", 0.8924, 0.3686, 0.4778], ["Al", 0.8466, 0.2883, 0.5212], ["O", 0.7927, 0.4359, 0.7186], ["O", 0.31, 0.9616, 0.773], ["O", 0.909, 0.6514, 0.8163], ["O", 0.1414, 0.9245, 0.8821], ["O", 0.679, 0.2853, 0.4989], ["O", 0.4165, 0.602, 0.6251], ["O", 0.2465, 0.4983, 0.5477], ["O", 0.0736, 0.1957, 0.6383], ["O", 0.856, 0.4629, 0.8546], ["Al", 0.205, 0.0911, 0.6185], ["Al", 0.4709, 0.3175, 0.8991], ["O", 0.8695, 0.8928, 0.4842], ["Al", 0.1557, 0.6216, 0.5289], ["O", 0.4493, 0.0284, 0.7], ["O", 0.7033, 0.1449, 0.7914], ["O", 0.0337, 0.0437, 0.5065], ["Sc", 0.049, 0.0533, 0.6838], ["O", 0.2309, 0.0756, 0.6778], ["O", 0.9613, 0.4272, 0.7759], ["O", 0.8969, 0.9661, 0.6672], ["Sc", 0.8775, 0.9877, 0.5442], ["Sc", 0.4569, 0.8777, 0.8004], ["Sc", 0.9997, 0.5155, 0.9526], ["O", 0.0143, 0.3288, 0.9477], ["O", 0.4838, 0.0818, 0.8013], ["O", 0.1906, 0.2649, 0.4954], ["O", 0.9606, 0.9885, 0.934], ["O", 0.8468, 0.2383, 0.886], ["O", 0.0936, 0.6911, 0.5759], ["O", 0.6496, 0.5313, 0.6621], ["Sc", 0.5741, 0.6405, 0.83], ["Sc", 0.6724, 0.3524, 0.6782], ["O", 0.779, 0.3435, 0.5705], ["O", 0.0248, 0.5863, 0.8958], ["O", 0.5854, 0.1759, 0.5633], ["Al", 0.9994, 0.2724, 0.8951], ["Al", 0.2869, 0.3804, 0.5138], ["Sc", 0.7091, 0.8191, 0.7497], ["Sc", 0.0994, 0.0219, 0.8351], ["Sc", 0.5322, 0.5829, 0.9269], ["Al", 0.8453, 0.8278, 0.6479], ["O", 0.8056, 0.2376, 0.6669], ["O", 0.7188, 0.796, 0.6828], ["O", 0.7435, 0.9095, 0.9449], ["O", 0.2332, 0.4059, 0.7944], ["Sc", 0.7755, 0.6086, 0.6919], ["O", 0.0669, 0.1338, 0.8878], ["Sc", 0.8452, 0.0647, 0.8884], ["Sc", 0.6669, 0.8082, 0.5643], ["Sc", 0.8488, 0.0647, 0.7674], ["O", 0.5399, 0.5004, 0.496]]}, "definitions": "The barrier for holes is the channel's valence edge less the insulator's, and that for electrons is the insulator's conduction edge less the channel's. By our own rule, the glass's valence edge passes over one filled level for every 20 anions, which in oxides usually puts it 0.2 to 0.7 eV under the highest, and with nitrogen can put it further. Its conduction edge passes over up to as many empty levels that are spread over fewer than ten atoms.", "run_times": ["r²SCAN and HSE06 on the channel's crystal in our DFT code (8 atoms): 41 s on 16 vCPUs (AMD EPYC).", "melt, quench and vibrations of the glass with PET-MAD, 6 runs (115 atoms): 2,468 to 2,528 s each on 4 vCPUs (AMD EPYC).", "r²SCAN relaxation of the glass in our DFT code, 6 runs (115 atoms): 87 to 407 s each on 16 vCPUs (AMD EPYC, Intel Xeon).", "levels of the glass in our DFT code, once with HSE06 and twice with dielectric-dependent PBE0, 6 runs (115 atoms): 326 to 812 s each on 16 vCPUs (AMD EPYC, Intel Xeon).", "melt and quench of the insulator on the channel with PET-MAD, 10 runs (245 atoms): 1,006 to 1,972 s each on 16 vCPUs (AMD EPYC).", "r²SCAN relaxation of the stack in our DFT code, 10 runs (245 atoms): 187 to 433 s each on 16 vCPUs (Intel Xeon)."]}